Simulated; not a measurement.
{"formula": "Pd2Se", "space_group": "C2/c", "property": "surface energy and work function", "of": {"face": "(3 1 0)", "termination": "PdSe, with Pd at 0.20 Å beneath it as cut"}, "method": {"name": "r²SCAN on a slab", "program": "dft", "known_error": "In our r²SCAN tests, work functions were 0.2 eV too low on average and up to 0.7 (37 faces of 16 crystals), and five elements' mean surface energies within 21% of measurement; compounds' are untested."}, "notes": ["The surface stress is rough: in our test on one face of a metal, it went from 0.8 to 1.9 N/m with the mesh and the thickness.", "The slab is bare and stoichiometric. A learned potential (PET-OMat) chose its cut and starting positions, from which r²SCAN relaxed it, with its middle held. A reconstruction may have been missed, and no other thickness was tried."], "caution": "Some of these results are doubtful; see the notes after them.", "values": {"surface_energy_J_per_m2": 0.48, "work_function_eV": 5.15, "tensile_surface_stress_averaged_over_directions_N_per_m": -0.3, "outer_atoms_move_out_from_slab_middle_A": {"Se": -0.4, "Pd": -0.14}}, "structure": {"cell": {"a": 5.865, "b": 9.581, "c": 3.728, "beta": 108.93}, "sites": [["Pd", "8f", 0.1852, 0.11, 0.0913], ["Se", "4e", 0, 0.3345, 0.25]], "relaxed_in": "r²SCAN", "starting_structure": "a calculated one from the Alexandria database", "slab": {"atoms": 42, "thickness_A": 12.7, "surface_cell": {"a": 3.73, "b": 14.67, "gamma": 86.3}}}, "ground_state": {"method": "r²SCAN", "program": "dft", "energy_above_hull_meV_per_atom": 103, "magnetic_order": "none"}, "notes_on_the_results": {"notes": ["Relaxing forms new Pd–Se bonds of 2.39 Å in place of severed ones.", "It moves Se atoms by up to 2.7 Å, so the values are of a face that has rearranged, and may no longer end as it was cut.", "The cut breaks 18.3 Pd–Se (2.56 to 2.61 Å) and 12.8 Pd–Pd (2.76 to 2.94 Å) bonds per nm², besides 7.3 Pd–Se (3.16 Å) contacts, for the two new faces together."]}, "run_times": {"this_property": ["The learned potential PET-OMat, first guess at the structure, which DFT may not use (6 atoms): 11 s on 4 vCPUs (AMD EPYC).", "The learned potential PET-OMat, screening and relaxations of candidate slabs, 3 runs (at most 112 atoms): from 49 s (1 face) to 3.8 min (14 faces) on 16 vCPUs, summing to 5.6 min.", "r²SCAN relaxation in a fixed cell, 3 runs (cell with vacuum): from 24 s (18 atoms, 70 k-points, 7 steps) to 3.0 min (42 atoms, 30 k-points, 7 steps) on 16 vCPUs, summing to 4.5 min.", "r²SCAN single point, 6 runs: from 16 s (18 atoms, 150 k-points, cell with vacuum) to 84 s (42 atoms, 60 k-points, cell with vacuum) on 16 vCPUs (AMD EPYC), summing to 3.8 min.", "Together these used 3.7 vCPU-hours.", "These runs were for 3 cuts of its faces together."]}}